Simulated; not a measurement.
{"subject": "A step of wet etching: the Si–C bond of Si(OH)₃–CH₂NH₂, attacked in water by F⁻, with 3 further water molecules", "context": "The cluster is a free molecule that stands for one site of a low-k film, as made or after a plasma, with no lattice to hold it. The etchant is met in ammonium fluoride and buffered HF. Clusters and etchants are crossed systematically, so this needn't be a workable etch, and one step's rate isn't a film's etch rate.", "cluster_smiles": "N[CH2:2][Si:1](O)(O)O", "etchant_smiles": "[F-:3]", "numbered_atoms": "1 is the centre, 2 leaves it, and 3 or an atom like it attacks. Protons on N, O, S and halogens are free to move, so the names are of the starting forms.", "total_charge": -1, "method": {"search": "A learned potential (OrbMol-v2), with a correction for the solvent that we fitted to DFT, searched at random for the complexes, intermediates and saddles, with protons passing directly or by way of the other molecules. It kept only paths on which the named etchant breaks the named bond, though a water may bind the centre too, and which leave the cluster's other bonds whole. So an attack by another of the molecules, on another bond or on a capping group may be faster. Most of that search ran on a quicker network that we taught to copy the potential, which then refined the lowest. All structures are closed shells, so no path by way of radicals, or of the solid's own electrons and holes, was searched.", "structures_and_vibrations": "B3LYP-D4 in PySCF, in a C-PCM continuum of water with SMD's radii (but at least 2 Å for metals), then converged the lowest candidates, followed each saddle downhill to both its ends by relaxations in short steps, and gave the vibrations, by differences of its forces. Its basis is def2-SVP on H to F, and def2-TZVP on heavier atoms without the main groups' f functions, with diffuse functions on N, chalcogens and halogens. Every structure, vibration and energy here is from DFT or beyond. ", "energies": "Final energies are single points by PySCF, in the def2-TZVPD basis with density fitting, in SMD's continuum of water at 25 °C, with SMD18's radii for Br and I and at least 2 Å for each metal. Elements past Kr have def2's scalar-relativistic core potentials, and there is no other relativity, no spin–orbit coupling and no counterpoise correction. The second continuum is C-PCM, with 1.2 times the van der Waals radii (1.32 Å for H, and at least 2.4 Å for metals) and no surface tensions. The values in a vacuum are on the same structures. There most ions with two or more negative charges don't bind their last electrons, which only the basis holds in. CCSD(T) is a composite estimate of its basis limit in a vacuum, with ωB97M-V's solvation energy added: Hartree–Fock in quadruple zeta, MP2's correlation extrapolated from triple and quadruple zeta (both by PySCF), and Psi4's DLPNO-CCSD(T) less its local MP2 in triple zeta, with its normal cut-offs, but for a tight one on pairs and looser ones on triples. The bases are jun-cc-pV(n+d)Z for H, B to F and Al to Cl, cc-pwCVnZ for the d block, and aug-cc-pwCVnZ less its highest diffuse shell for the heavier p block, with core potentials from Cu on. The d block's outer cores and the heavier p block's d shells are correlated, and other cores are frozen. On 14 small reactions of ours, the local approximation was 0.014 eV (0.6% of their mean size) from canonical CCSD(T) on average, and at most 0.04 eV (3%), and bound every complex a little too weakly.", "charges_and_bond_orders": "Charges, Wiberg's bond orders (both in intrinsic atomic orbitals) and frontier levels are ωB97M-V's in SMD. Atoms are numbered by their lines in that point's own structure, and angles are in degrees.", "free_energies": "A free energy adds to each method's energy the zero-point and thermal terms of a rigid rotor and harmonic oscillator, with Grimme's free-rotor entropy for soft modes, at 1 mol/L. Each state is the lowest arrangement that was found for it, with no symmetry number or entropy of conformers, so values are for one bond. Changes of conformer and of hydrogen bonds, the moves of protons away from an intermediate's centre or within the reactants' and products' complexes, and a metal's uptake of water are all taken to be fast.", "barriers_and_rates": "The barrier is the largest rise in free energy along the path, from the separate reactants, their complex, or any intermediate that is reached before that rise's top. B3LYP-D4, with estimated thermal terms, judges which minima off the path are so reached. But where such a minimum seemed deep enough to raise the barrier, and its way in lay within about 30 kJ/mol of that top, ωB97M-V at 25 °C settles it for all methods. Every method's barrier is along the path that is lowest by ωB97M-V, which needn't be its own lowest. Rates are Eyring's, with no tunnelling or recrossing. The continuum is that of pure water at 25 °C at every temperature, which is a rough stand-in for a hot or concentrated bath, and its own entropy is counted in the energy. Bringing molecules together costs a gas's entropy here, so a barrier from the separate reactants probably grows too fast with temperature, by roughly 15 kJ/mol in 100 K, and these rates give no reliable activation energy."}, "known_errors": "These calculations missed their check against measurements, in every method. On 31 measured rates of molecules in water, ωB97M-V's barriers are 13 kJ/mol (17%) off on average, which is over a hundredfold in rate. It orders 49 of 53 clearly different pairs of molecules' rates rightly, but its differences are about as far off as the measured ones are large. Against 19 etch rates of Si, Ge and their compounds, each taken as one site's barrier, it's 27 kJ/mol (30%) off, and orders only 16 of 21 clear pairs rightly, so it doesn't predict selectivities. Its 22 activation energies are 30 kJ/mol (51%) too low on average. No molecule tested an oxidation, fluoride's attack on Si, or any bond of Si or Ge but Si–O, and nothing tested HfO₂, ZrO₂, a low-k film or any III–V compound but AlN. In our own tests, three new searches in place of the one, with an earlier and less thorough way of following them up, moved 102 barriers by 4 kJ/mol (6%) on average, 13 of them by over 10, and by at most 26. Converging and vibrating the structures again in a triple-zeta basis on every atom moved 21 smaller cases' barriers by 1.2 kJ/mol (1.4%) on average, and by at most 4. The forces leave out the grid's response. Adding it, on a finer grid, moved 34 structures' free energies by 0.3 kJ/mol on average (0.4% of a typical barrier), and by at most 3.", "separate_reactants": {"about": "The zero of every level is the cluster alone at 1 mol/L, and the etchant together with its waters at 1 mol/L, each in the continuum.", "cluster": {"centre": "Si3", "centre's_charge": 1.86, "centre's_neighbours": [{"atoms": "Si3–C2", "group": "CH₂(N), which leaves", "length_ang": 1.859, "bond_order": 0.76, "charge": -0.59}, {"atoms": "Si3–O4", "group": "OH", "length_ang": 1.649, "bond_order": 0.75, "charge": -0.92, "hydrogen_bonds_accepted": 0, "angle_from_the_leaving_atom": 106}, {"atoms": "Si3–O5", "group": "OH", "length_ang": 1.647, "bond_order": 0.75, "charge": -0.92, "hydrogen_bonds_accepted": 0, "angle_from_the_leaving_atom": 113}, {"atoms": "Si3–O6", "group": "OH", "length_ang": 1.646, "bond_order": 0.75, "charge": -0.91, "hydrogen_bonds_accepted": 0, "angle_from_the_leaving_atom": 113}], "highest_filled_eV": -9.336, "lowest_empty_eV": 0.728}, "etchant_with_its_waters": {"molecules": "F⁻ + 3 H₂O", "highest_filled_eV": -11.043, "imaginary_modes_counted_as_real_per_cm": ["44i"]}}, "mechanism": "associative: the centre takes a new group, and the bond breaks afterwards", "lowest_path_found": [{"point": "the reactants' complex", "molecules": "SiCH₇NO₃ + F⁻ + 3 H₂O", "free_energy_at_25_C_kJ_per_mol": {"ωB97M-V": 15.4, "PBE0-D3(BJ)": 6.6, "r²SCAN-D4": -2.5, "LC-ωPBE-D3(BJ)": 17.6, "CCSD(T)": 17.9, "ωB97M-V in C-PCM": 15.8}, "energy_without_thermal_terms_by_ωB97M-V_kJ_per_mol": -74.9, "centre": "Si3", "centre's_charge": 1.79, "centre's_neighbours": [{"atoms": "Si3–C2", "group": "CH₂(N), which leaves", "length_ang": 1.902, "bond_order": 0.68, "charge": -0.6}, {"atoms": "Si3–O4", "group": "OH", "length_ang": 1.656, "bond_order": 0.72, "charge": -0.97, "hydrogen_bonds_accepted": 0, "angle_from_the_leaving_atom": 106}, {"atoms": "Si3–O5", "group": "OH", "length_ang": 1.666, "bond_order": 0.7, "charge": -0.93, "hydrogen_bonds_accepted": 0, "angle_from_the_leaving_atom": 106}, {"atoms": "Si3–O6", "group": "O", "length_ang": 1.59, "bond_order": 0.98, "charge": -1.1, "hydrogen_bonds_accepted": 2, "angle_from_the_leaving_atom": 111}]}, {"point": "saddle 1", "what": "Between the two ends of its descents, Si3–F7 forms.", "unstable_mode_per_cm": "185i", "that_mode_mostly_changes": ["Si3–F7"], "free_energy_at_25_C_kJ_per_mol": {"ωB97M-V": 67.9, "PBE0-D3(BJ)": 68.6, "r²SCAN-D4": 55.4, "LC-ωPBE-D3(BJ)": 72.1, "CCSD(T)": 73.4, "ωB97M-V in C-PCM": 70.4}, "energy_without_thermal_terms_by_ωB97M-V_kJ_per_mol": -11.9, "centre": "Si3", "centre's_charge": 1.77, "centre's_neighbours": [{"atoms": "Si3–C2", "group": "CH₂(N), which leaves", "length_ang": 1.937, "bond_order": 0.64, "charge": -0.58}, {"atoms": "Si3–O4", "group": "O", "length_ang": 1.619, "bond_order": 0.85, "charge": -1.04, "hydrogen_bonds_accepted": 3, "angle_from_the_leaving_atom": 103}, {"atoms": "Si3–O5", "group": "OH", "length_ang": 1.69, "bond_order": 0.68, "charge": -0.94, "hydrogen_bonds_accepted": 0, "angle_from_the_leaving_atom": 93}, {"atoms": "Si3–O6", "group": "OH", "length_ang": 1.685, "bond_order": 0.69, "charge": -0.94, "hydrogen_bonds_accepted": 0, "angle_from_the_leaving_atom": 93}, {"atoms": "Si3–F7", "group": "F", "length_ang": 2.11, "bond_order": 0.27, "charge": -0.73, "hydrogen_bonds_accepted": 1, "angle_from_the_leaving_atom": 168}]}, {"point": "intermediate 1", "what": "an adduct", "molecules": "SiCH₇NO₃F⁻ + 3 H₂O", "free_energy_at_25_C_kJ_per_mol": {"ωB97M-V": 52.2, "PBE0-D3(BJ)": 51.7, "r²SCAN-D4": 38.7, "LC-ωPBE-D3(BJ)": 55.5, "CCSD(T)": 54.6, "ωB97M-V in C-PCM": 54.3}, "energy_without_thermal_terms_by_ωB97M-V_kJ_per_mol": -23.0, "centre": "Si3", "centre's_charge": 1.78, "centre's_neighbours": [{"atoms": "Si3–C2", "group": "CH₂(N), which leaves", "length_ang": 1.966, "bond_order": 0.6, "charge": -0.58}, {"atoms": "Si3–O4", "group": "O", "length_ang": 1.639, "bond_order": 0.8, "charge": -1.03, "hydrogen_bonds_accepted": 3, "angle_from_the_leaving_atom": 98}, {"atoms": "Si3–O5", "group": "OH", "length_ang": 1.717, "bond_order": 0.65, "charge": -0.94, "hydrogen_bonds_accepted": 0, "angle_from_the_leaving_atom": 89}, {"atoms": "Si3–O6", "group": "OH", "length_ang": 1.712, "bond_order": 0.66, "charge": -0.94, "hydrogen_bonds_accepted": 0, "angle_from_the_leaving_atom": 88}, {"atoms": "Si3–F7", "group": "F", "length_ang": 1.819, "bond_order": 0.42, "charge": -0.69, "hydrogen_bonds_accepted": 0, "angle_from_the_leaving_atom": 169}], "imaginary_modes_counted_as_real_per_cm": ["17i"]}, {"point": "saddle 2", "what": "Between the two ends of its descents, Si3–C2 breaks and H17 moves from O6 to C2.", "unstable_mode_per_cm": "223i", "that_mode_mostly_changes": ["C2–Si3"], "free_energy_at_25_C_kJ_per_mol": {"ωB97M-V": 112.1, "PBE0-D3(BJ)": 112.1, "r²SCAN-D4": 100.8, "LC-ωPBE-D3(BJ)": 126.7, "CCSD(T)": 113.4, "ωB97M-V in C-PCM": 106.3}, "energy_without_thermal_terms_by_ωB97M-V_kJ_per_mol": 42.3, "centre": "Si3", "centre's_charge": 1.89, "centre's_neighbours": [{"atoms": "Si3–C2", "group": "CH₂(N), which leaves", "length_ang": 2.815, "bond_order": 0.17, "charge": -0.71}, {"atoms": "Si3–O4", "group": "O", "length_ang": 1.596, "bond_order": 0.9, "charge": -1.04, "hydrogen_bonds_accepted": 3, "angle_from_the_leaving_atom": 88}, {"atoms": "Si3–O5", "group": "OH", "length_ang": 1.665, "bond_order": 0.7, "charge": -0.94, "hydrogen_bonds_accepted": 0, "angle_from_the_leaving_atom": 77}, {"atoms": "Si3–O6", "group": "OH", "length_ang": 1.665, "bond_order": 0.7, "charge": -0.94, "hydrogen_bonds_accepted": 0, "angle_from_the_leaving_atom": 76}, {"atoms": "Si3–F7", "group": "F", "length_ang": 1.659, "bond_order": 0.55, "charge": -0.63, "hydrogen_bonds_accepted": 0, "angle_from_the_leaving_atom": 167}]}, {"point": "the products' complex", "molecules": "SiH₂O₃F⁻ + CH₅N + 3 H₂O", "free_energy_at_25_C_kJ_per_mol": {"ωB97M-V": -81.4, "PBE0-D3(BJ)": -83.9, "r²SCAN-D4": -97.5, "LC-ωPBE-D3(BJ)": -74.4, "CCSD(T)": -85.2, "ωB97M-V in C-PCM": -81.1}, "energy_without_thermal_terms_by_ωB97M-V_kJ_per_mol": -153.7, "centre": "Si3", "centre's_charge": 1.92, "centre's_neighbours": [{"atoms": "Si3–C2", "group": "CH₃(N), which leaves", "length_ang": 3.851, "bond_order": 0, "charge": -0.32}, {"atoms": "Si3–O4", "group": "O", "length_ang": 1.578, "bond_order": 0.99, "charge": -1.1, "hydrogen_bonds_accepted": 2}, {"atoms": "Si3–O5", "group": "OH", "length_ang": 1.659, "bond_order": 0.71, "charge": -0.93, "hydrogen_bonds_accepted": 0}, {"atoms": "Si3–O6", "group": "OH", "length_ang": 1.634, "bond_order": 0.75, "charge": -0.95, "hydrogen_bonds_accepted": 1}, {"atoms": "Si3–F7", "group": "F", "length_ang": 1.637, "bond_order": 0.58, "charge": -0.61, "hydrogen_bonds_accepted": 0}]}], "barrier": {"at_25_C_kJ_per_mol": {"ωB97M-V": 112.1, "PBE0-D3(BJ)": 112.1, "r²SCAN-D4": 103.3, "LC-ωPBE-D3(BJ)": 126.7, "CCSD(T)": 113.4, "ωB97M-V in C-PCM": 106.3}, "range_over_the_methods_kJ_per_mol": 23.4, "that_range_as_percent_of_ωB97M-V's_barrier": 21, "by_ωB97M-V_it_runs": "from the separate reactants to saddle 2", "its_parts_by_ωB97M-V_kJ_per_mol": {"energy_in_a_vacuum": 7.9, "the_continuum": 34.4, "zero_point_energy": 14.0, "thermal_enthalpy": -3.6, "minus_T_times_entropy": 59.4}, "the_same_rise_by_the_structures'_B3LYP-D4_kJ_per_mol": 121.6}, "rates": [{"celsius": 25, "barrier_by_ωB97M-V_kJ_per_mol": 112.1, "log10_of_the_rate_per_second_with_1_mol_per_L_of_etchant": {"ωB97M-V": -6.8, "PBE0-D3(BJ)": -6.8, "r²SCAN-D4": -5.3, "LC-ωPBE-D3(BJ)": -9.4, "CCSD(T)": -7.1, "ωB97M-V in C-PCM": -5.8}, "log10_of_the_dilute_rate_constant_from_the_separate_reactants_by_ωB97M-V_L_per_mol_s": -6.8}, {"celsius": 80, "barrier_by_ωB97M-V_kJ_per_mol": 123.0, "log10_of_the_rate_per_second_with_1_mol_per_L_of_etchant": {"ωB97M-V": -5.3, "PBE0-D3(BJ)": -5.3, "r²SCAN-D4": -3.7, "LC-ωPBE-D3(BJ)": -7.5, "CCSD(T)": -5.5, "ωB97M-V in C-PCM": -4.5}}], "net_reaction": {"about": "That bond's reaction with the neutral reagent, between separate molecules in the continuum with no explicit water, each at 1 mol/L but for water, which is pure. Against eight measured equilibria, ωB97M-V's net reactions are 28 kJ/mol (109%) too favourable for the four in which HF replaces a borate's OH, and 6 (47%) off on average for the rest. Against the NBS tables (Wagman et al., J. Phys. Chem. Ref. Data 11, Suppl. 2, 1982), ωB97M-V in SMD hydrates a lone HF 14 kJ/mol (43%) too weakly, and a water 4 kJ/mol (16%) too strongly, which by itself makes the side with HF too high.", "smiles": "F + NC[Si](O)(O)O >> CN + O[Si](O)(O)F", "free_energy_at_25_C_kJ_per_mol": {"ωB97M-V": -152.2, "PBE0-D3(BJ)": -146.1, "r²SCAN-D4": -158.9, "LC-ωPBE-D3(BJ)": -146.6, "CCSD(T)": -154.6, "ωB97M-V in C-PCM": -150.6}, "energy_without_thermal_terms_by_ωB97M-V_kJ_per_mol": -147.4}, "other_saddles_or_held_points": {"about": "These are the structures' own B3LYP-D4 energies, with no thermal terms, above the reactants' complex. None is on the paths above.", "list": [{"between": ["the reactants' complex", "an adduct"], "is_a_saddle": true, "energy_kJ_per_mol": 58.3, "changing_bonds_ang": ["Si–F 2.27"]}]}, "starts_in_the_search": 8311, "series": ["Si(OH)₃ bound to an organic group, in which what changes is the group that leaves", "Si(OH)₃–CH₂NH₂ with each etchant"], "structures_ang": {"the separate cluster": ["N -0.840 1.731 0.264", "C -0.399 0.488 0.921", "Si 0.511 -0.626 -0.256", "O -0.550 -0.947 -1.476", "O 1.914 0.025 -0.823", "O 1.071 -2.001 0.455", "H -1.532 1.530 -0.459", "H -1.305 2.343 0.937", "H -1.221 -0.082 1.403", "H 0.308 0.742 1.729", "H -0.250 -1.458 -2.244", "H 1.867 0.894 -1.250", "H 0.427 -2.638 0.799"], "the reactants' complex": ["N 1.549 1.038 -0.800", "C 1.973 0.402 0.487", "Si 0.643 -0.735 1.234", "O 0.479 -2.012 0.192", "O 1.336 -1.454 2.568", "O -0.694 0.066 1.550", "F 0.417 -0.927 -2.166", "O -1.971 0.195 -1.995", "O -1.033 2.139 -0.110", "O -2.905 -0.832 0.443", "H 2.305 1.578 -1.232", "H 1.209 0.304 -1.484", "H 2.236 1.206 1.191", "H 2.889 -0.173 0.286", "H 0.416 -1.721 -0.762", "H 1.206 -0.999 3.413", "H -1.429 1.647 -0.862", "H -2.368 -0.243 -1.208", "H -1.084 -0.240 -2.098", "H -2.907 -1.798 0.501", "H -0.948 1.426 0.588", "H 0.740 1.674 -0.644", "H -2.057 -0.540 0.908"], "saddle 1": ["N 0.197 -2.490 -0.670", "C 1.053 -1.329 -1.085", "Si 0.160 0.377 -0.877", "O -0.073 0.469 0.722", "O -1.155 -0.084 -1.835", "O 1.443 1.225 -1.567", "F -0.761 2.263 -1.105", "O -0.301 -1.746 1.999", "O 1.543 2.007 2.112", "O -2.102 2.119 1.192", "H -0.679 -2.510 -1.207", "H 0.659 -3.397 -0.810", "H 1.344 -1.506 -2.130", "H 1.965 -1.378 -0.472", "H -1.388 1.418 1.193", "H -1.769 0.659 -1.939", "H 1.202 2.160 -1.656", "H -1.222 -1.825 2.289", "H -0.235 -0.828 1.548", "H 1.144 2.889 2.086", "H 0.925 1.432 1.559", "H -0.061 -2.413 0.343", "H -1.888 2.488 0.309"], "intermediate 1": ["N 0.259 -2.238 -0.939", "C 0.817 -0.907 -1.359", "Si -0.355 0.589 -0.856", "O -0.208 0.469 0.773", "O -1.661 -0.228 -1.613", "O 0.702 1.631 -1.709", "F -1.474 2.017 -0.724", "O 2.094 1.297 1.732", "O 0.021 -1.835 1.851", "O -1.892 1.794 2.233", "H -0.690 -2.355 -1.314", "H 0.820 -3.037 -1.257", "H 0.966 -0.962 -2.448", "H 1.808 -0.823 -0.890", "H -1.234 1.280 1.648", "H -2.487 0.273 -1.562", "H 0.385 2.545 -1.706", "H 2.260 2.165 1.337", "H 1.212 1.001 1.337", "H 0.878 -1.860 2.302", "H -0.059 -0.883 1.466", "H 0.187 -2.293 0.103", "H -2.351 2.358 1.594"], "saddle 2": ["N -0.022 -1.691 -1.215", "C 0.344 -2.086 0.196", "Si 0.211 0.311 1.667", "O -0.222 1.059 0.325", "O 1.806 -0.146 1.818", "O -0.907 -0.670 2.415", "F 0.234 1.501 2.821", "O -0.555 3.684 0.264", "O -2.340 0.097 -0.885", "O 1.395 0.836 -1.731", "H -0.957 -1.247 -1.237", "H 0.618 -0.955 -1.561", "H 1.331 -2.580 0.113", "H -0.359 -2.899 0.462", "H 2.306 0.899 -1.408", "H 1.866 -0.957 1.275", "H -0.886 -1.488 1.877", "H -0.188 3.945 -0.592", "H -0.419 2.690 0.306", "H -1.563 0.529 -0.409", "H -2.487 0.639 -1.673", "H -0.024 -2.448 -1.911", "H 0.818 0.979 -0.917"], "the products' complex": ["N -1.436 -1.740 0.254", "C -0.137 -2.059 -0.356", "Si -0.713 1.746 -0.483", "O 0.860 1.622 -0.447", "O -1.373 1.433 -1.972", "O -1.575 0.864 0.589", "F -1.169 3.276 -0.121", "O 2.134 0.345 -2.387", "O 2.094 0.588 1.626", "O -0.286 0.768 3.099", "H -1.533 -2.212 1.156", "H -2.200 -2.087 -0.330", "H -0.057 -1.553 -1.330", "H 0.017 -3.140 -0.512", "H 1.627 0.968 0.816", "H -0.807 1.604 -2.739", "H -1.559 -0.169 0.460", "H 1.789 -0.560 -2.367", "H 1.637 0.818 -1.655", "H 0.611 0.669 2.706", "H 2.260 -0.341 1.406", "H 0.671 -1.681 0.287", "H -0.854 0.841 2.302"]}, "run_times": ["search by a learned potential (OrbMol-v2) plus a model of solvation, 3 runs (10 to 23 atoms): 78 to 1,176 s each on 16 vCPUs (AMD EPYC, Intel Xeon).", "convergence of saddles, with the descents to their ends, by B3LYP-D4 in C-PCM water, in PySCF, 4 runs (23 atoms): 497 to 578 s each on 8 vCPUs (AMD EPYC).", "relaxation of the lowest candidates by B3LYP-D4 in C-PCM water, in PySCF, 3 runs (23 atoms): 322 to 337 s each on 8 vCPUs (AMD EPYC, Intel Xeon).", "vibrations by B3LYP-D4 in C-PCM water, in PySCF, 5 runs (23 atoms): 380 to 611 s each on 16 vCPUs (AMD EPYC, Intel Xeon).", "def2-TZVPD single points in PySCF, in four functionals in SMD water, and in ωB97M-V also in C-PCM and a vacuum, 12 runs (2 to 23 atoms): 11 to 882 s each on 4 vCPUs (AMD EPYC, Intel Xeon).", "relaxation of the lowest candidates by B3LYP-D4 in C-PCM water, in PySCF, 5 runs (2 to 13 atoms): 12 to 154 s each on 4 vCPUs (AMD EPYC, Intel Xeon).", "vibrations by B3LYP-D4 in C-PCM water, in PySCF, 5 runs (2 to 13 atoms): 7 to 248 s each on 4 vCPUs (AMD EPYC, Intel Xeon).", "search by a learned potential (OrbMol-v2) plus a model of solvation, 3 runs (2 to 8 atoms): 11 to 142 s each on 4 vCPUs (AMD EPYC)."]}